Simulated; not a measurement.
{"formula": "Fe2RuGe", "space_group": "F-43m", "property": "orbital make-up of the electronic states", "method": {"name": "r²SCAN, with Löwdin's projections of the states", "program": "our DFT code", "known_error": "In our tests on 61 crystals, our DFT code and VASP agreed within 0.05 eV on a centre and 1 point on a share nine times in ten, but another choice of orbitals often changes a share by 10 to 60% of itself, and typically moves a centre by 0.1 eV, or by 0.3 for an early metal's d and 0.7 for a metal's p."}, "notes": ["Our DFT code projects the states on free atoms' orbitals, made orthogonal by Löwdin's method, and our own script averages over energy, so counts and shares are approximate.", "A shell's centre is the mean energy of the middle 80% of its filled states, over all its element's atoms, and its marks are the means around their 10% and 90% points. Its count includes its share of the bonds, so a formally empty shell has one too.", "Energies are from the Fermi level, and states are counted down to −12 eV, or −17 for Ge 4s and Ge 4p. A shell may have gaps between its marks, so its centre is a mean and needn't be a level. Weight in a distant band can pull a mark far out, and the centre too.", "Densities of states are of both spins, and are converged to about 5%, except beside narrow peaks and in dips. Those at the Fermi level are averaged over about 0.1 eV, so beside a steep edge they take in its tail.", "The rest of the states lies in shells that aren't named, such as most elements' outer s, or in no orbital, as between the atoms. Most metals' empty p shells aren't projected on, so their neighbours' counts and shares take in part of that weight.", "The remaining notes are on the crystal's structure and ground state.", "r²SCAN puts the magnetic metals Cr, Fe and Co too low in energy beside many of their compounds, so one that has been made can seem unstable, most of all where that element is among its competing phases.", "r²SCAN can give a metal moments that are too large, or that the real one lacks, and can choose the wrong order."], "values": {"filled_shells": {"Fe 3d": {"electrons_per_atom": 6.8, "centre_eV": -2.7, "lower_mark_eV": -4.9, "upper_mark_eV": -0.7}, "Ru 4d": {"electrons_per_atom": 7.6, "centre_eV": -2.9, "lower_mark_eV": -5.6, "upper_mark_eV": -0.8}, "Ge 4s": {"electrons_per_atom": 1.4, "centre_eV": -10.19, "lower_mark_eV": -11.3, "upper_mark_eV": -5.6}, "Ge 4p": {"electrons_per_atom": 3.1, "centre_eV": -4.71, "lower_mark_eV": -6.7, "upper_mark_eV": -1.8}}, "states_at_the_fermi_level_per_eV_per_atom": 0.57, "mean_states_per_eV_per_atom_in_ranges_from_the_fermi_level": {"−1.5 to 0 eV": 0.84, "−0.3 to 0 eV": 0.59, "0 to 0.3 eV": 0.5, "0 to 1.5 eV": 0.56}, "shares_at_the_fermi_level_percent": {"Fe 3d": 58, "Ru 4d": 28, "Ge 4p": 6, "Ge 4s": 1, "the rest": 7}, "states_at_the_fermi_level_per_eV_per_atom_of_its_element": {"Fe 3d": 0.66, "Ru 4d": 0.63, "Ge 4s": 0.013, "Ge 4p": 0.14}}, "structure": {"cell": {"a": 5.866}, "sites": [["Fe", "4a", 0, 0, 0], ["Fe", "4c", 0.25, 0.25, 0.25], ["Ru", "4b", 0.5, 0.5, 0.5], ["Ge", "4d", 0.75, 0.75, 0.75]], "relaxed_in": "r²SCAN", "starting_structure": "a calculated one from the Open Quantum Materials Database"}, "ground_state": {"method": "r²SCAN", "program": "our DFT code", "energy_above_hull_meV_per_atom": 57, "magnetic_order": "ferromagnetic"}, "notes_on_the_results": {"notes": ["Within 1.5 eV of the Fermi level the density of states, per eV and atom and averaged over about 0.1 eV, is highest (1.33) at −0.70 eV. It stays above half of that from −1.23 to −0.38 eV. Within 1.5 eV of the Fermi level it is lowest (0.26) at +0.80 eV."]}, "run_times": {"this_property": ["Our DFT code, r²SCAN single point with density of states (4 atoms, 11×11×11 k-mesh, 19×19×19 k-mesh for the density of states, spin-polarised): 45 s on 4 vCPUs (AMD EPYC)."]}}